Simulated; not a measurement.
{"formula": "Ti2Ru5B4", "space_group": "Pbam", "property": "relaxed structure and formation energy", "method": {"name": "r²SCAN", "program": "dft", "known_error": "On alloys and other crystals with few anions or none in our tests, it missed measured formation enthalpies by 0.05 eV per atom and volumes by 1.5% on average. Its competing phases and elements may have used any of our builds. Put on one zero, their energies agreed within 0.13 meV per atom in nine of ten, but about one magnetic run in fifty ended in another state."}, "notes": ["A learned potential took the relaxation's first steps, and DFT finished it. No distortion of lower symmetry was looked for, except any that an order of spins or orbitals brings, so the crystal may be unstable against one.", "The hull is built from a list of measured and predicted phases of these elements, in the same method. Most of those were relaxed by a learned potential and then loosely by DFT, which in a few left the potential's cell as it was.", "In our tests the cohesive energies of 22 transition metals missed by 0.4 eV per atom on average, and a compound carries its elements' errors in proportion.", "The states at the Fermi level are averaged over about 0.1 eV.", "A label such as Ru1 counts that element's sites, in the structure's order.", "Our list of phases has no other structure of this formula, so none was compared."], "structure": {"cell": {"a": 8.587, "b": 9.752, "c": 2.918}, "sites": [["Ti", "4g", 0.16, 0.1826, 0], ["Ru", "2b", 0, 0, 0.5], ["Ru", "4h", 0.0932, 0.7336, 0.5], ["Ru", "4h", 0.174, 0.4435, 0.5], ["B", "4g", 0.0352, 0.5843, 0], ["B", "4g", 0.145, 0.8971, 0]], "relaxed_in": "r²SCAN", "before_relaxation": {"source": "a guess, made by putting other elements into another crystal's structure, and relaxing or resizing it with learned potentials", "space_group": "Pbam", "cell": {"a": 8.493, "b": 9.661, "c": 2.971}, "sites": [["Ti", "4g", 0.1626, 0.1817, 0], ["Ru", "2b", 0, 0, 0.5], ["Ru", "4h", 0.0908, 0.7335, 0.5], ["Ru", "4h", 0.1739, 0.4454, 0.5], ["B", "4g", 0.0335, 0.5851, 0], ["B", "4g", 0.1444, 0.8968, 0]]}}, "values": {"formation_energy_eV_per_atom": -0.605, "energy_above_hull_meV_per_atom": 3, "cohesive_energy_eV_per_atom": 6.57, "band_gap_eV": 0.0, "states_at_fermi_level_per_eV_per_atom": 0.31, "unenhanced_sommerfeld_coefficient_mJ_per_K2_per_mol_of_atoms": 0.73, "density_g_per_cm3": 8.76, "volume_Å3_per_atom": 11.11, "magnetic_order": "none", "dimensions_of_bonding": 3, "is_polar": false, "nearest_neighbours_Å": {"B–B": 1.75, "Ru–B": 2.12, "Ti–Ru": 2.62}, "neighbours": {"Ti": "10 Ru at 2.62 to 3.10 Å, 5 B at 2.68 to 2.82 Å and 2 Ti at 2.92 Å", "Ru1": "4 B at 2.16 Å, 4 Ti at 2.68 Å and 6 Ru (2 at 2.72, 2 at 2.85 and 2 at 2.92 Å)", "Ru2": "4 B (2 at 2.12 and 2 at 2.21 Å), 4 Ti (2 at 2.62 and 2 at 2.74 Å) and 6 Ru at 2.72 to 2.92 Å", "Ru3": "6 B (2 at 2.18 and 4 at 2.33 Å), 7 Ru at 2.85 to 3.18 Å and 4 Ti (2 at 2.94 and 2 at 3.10 Å)", "B1": "1 B at 1.75 Å, 6 Ru (2 at 2.12 and 4 at 2.33 Å) and 2 Ti at 2.79 and 2.82 Å", "B2": "6 Ru (2 at 2.16, 2 at 2.18 and 2 at 2.21 Å) and 3 Ti (1 at 2.68, 1 at 2.73 and 1 at 2.79 Å)"}, "lowest_mixture_of_other_formulas": [{"formula": "TiB2", "space_group": "P6/mmm", "share_of_atoms": 0.545, "formation_energy_eV_per_atom": -1.115, "structure_is_from": "the Materials Project"}, {"formula": "Ru", "share_of_atoms": 0.455}], "energy_above_that_mixture_meV_per_atom": 3}, "notes_on_the_results": {"notes": ["The formation energy is relative to ω-Ti (lower in r²SCAN than its usual form), hcp Ru and α-rhombohedral B.", "The relaxed crystal is itself among the listed phases, one built by analogy with a form of Sc₂Ru₅B₄.", "No lower state came from starting with parallel or opposed spins."]}, "run_times": {"relaxation_and_ground_state": ["The learned potential PET-MAD, first guess at the structure, which DFT may not use (22 atoms): 15 s on 4 vCPUs (Intel Xeon).", "r²SCAN single point, 2 runs (22 atoms): 17 s (144 k-points, light settings) and 20 s (40 k-points, spin-polarised) on 4 vCPUs (AMD EPYC).", "r²SCAN single point, 9 runs: from 11 s (22 atoms, 144 k-points, spin-polarised, light settings) to 24 s (44 atoms, 72 k-points, spin-polarised, light settings) on 16 vCPUs (AMD EPYC), summing to 2.5 min.", "r²SCAN relaxation (22 atoms, 162 k-points, 7 steps): 19 s on 16 vCPUs (AMD EPYC).", "r²SCAN single point with band energies (22 atoms, 180 k-points, bands at 192 k-points): 18 s on 16 vCPUs (AMD EPYC).", "Together these used 53 vCPU-minutes."]}}